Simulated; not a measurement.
{"formula": "ZnCr2S4", "space_group": "Fd-3m", "property": "the elastic constants, and the bulk, shear and Young's moduli", "method": {"name": "small strains, starting from the crystal as relaxed in rev-vdW-DF2", "program": "VASP 6.6.1", "run_in": "rev-vdW-DF2", "as_run": ["VASP strained the relaxed crystal, in rev-vdW-DF2."], "in_general": "The cell is strained slightly along each independent direction, its atoms are relaxed, and the elastic constants are read from the stresses, in the ground state's own method and magnetic order. The moduli are Hill's means for a dense polycrystal at 0 K. They say how a perfect crystal gives at first, and nothing of when it yields or breaks. Our DFT code, VASP or ABINIT gives the forces and stresses, and our own scripts fit the constants to them. Outside our DFT code they also relax the atoms, and they correct VASP's stress for its cutoff."}, "notes": ["VASP strained the relaxed crystal, in rev-vdW-DF2."], "values": {"bulk_modulus_in_GPa": 91, "shear_modulus_in_GPa": 39, "Young's_modulus_in_GPa": 103}, "structure": {"origin_choice": 2, "cell": {"a": 9.952}, "sites": [["Zn", "8a", 0.125, 0.125, 0.125], ["Cr", "16d", 0.5, 0.5, 0.5], ["S", "32e", 0.2599, 0.2599, 0.2599]], "relaxed_in": "rev-vdW-DF2", "starting_structure": "a measured one from the Crystallography Open Database"}, "notes_on_the_results": {"notes": ["Elastic constants in GPa (atoms relaxed under strains of about 1%, averaged over magnetic domains): C₁₁ = 134, C₁₂ = 69.4, C₄₄ = 45.1.", "A polycrystal, by Hill's mean: bulk modulus 90.9 GPa, shear modulus 39.5 GPa, Young's modulus 103 GPa, Poisson's ratio 0.31."]}, "run_times": {"this_calculation": ["The learned potential PET-OMat, finite-difference Hessian to precondition DFT's relaxation, 5 runs (28 atoms): 11 to 15 s each on 4 vCPUs (AMD EPYC), summing to 67 s.", "VASP, rev-vdW-DF2 relaxation in a fixed cell for the elastic constants, 5 runs (28 atoms, 108 k-points, spin-polarised): from 8.4 min (2 steps) to 51 min (4 steps) on 32 vCPUs, summing to 2.5 h.", "Together these used 80 vCPU-hours."]}}